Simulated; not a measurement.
{"formula": "Cs2Sc2NpTe6", "space_group": "C2/m", "property": "refractive index and optical absorption", "method": {"name": "r²SCAN+rVV10 by independent particles, moved to HSE06's gap, without excitons, local fields, phonons or spin–orbit coupling", "program": "dft", "known_error": "We have no test on magnets, and in our tests on 54 other crystals with direct gaps over 1.2 eV, it missed the refractive index measured below the gap by 3% on average."}, "notes": ["In a magnet one shift for all transitions is crude, and those within an ion's own shell, which colour many such crystals, are missing. With Np, spin–orbit coupling could lower the edge by anything from almost nothing to about 1.2 eV, and no value from this spectrum is corrected for that. If p, d or f levels of Np and Te form a band edge, spin–orbit coupling mixes them, which can brighten a weak or forbidden transition, though not one that parity forbids, and can shrink the spread between polarisations. r²SCAN+rVV10 misplaces the f levels of Np, so the transitions from or to them are unreliable.", "Spin–orbit coupling, which is left out, splits a partly filled f shell, and may change the gap and this spectrum markedly.", "The onsets share the error of HSE06's gap. We have no test on such magnets, and in our tests on four magnetic dioxides of actinides HSE06 missed the measured gap by 0.3 eV on average.", "The remaining notes are on the crystal's structure and ground state.", "A partly filled 5f shell has several states in r²SCAN, and a calculation can end in one that is up to 0.1 eV per atom above the lowest, with another gap and another ranking of the magnetic orders.", "The ground state's moments on neptunium are the spins alone, without the orbital moments that spin–orbit coupling brings. The real moments on neptunium, and their order, may be quite different, or they may vanish.", "With moments on an open 5f shell, the gap in r²SCAN+rVV10 was typically one to two thirds of HSE06's in our tests, both without spin–orbit coupling, which may narrow them.", "With spin–orbit coupling a gap in r²SCAN+rVV10 is usually too narrow, so it needn't be nearer the real one than the gap without.", "r²SCAN+rVV10 can choose the wrong magnetic order, or give one to a crystal that really has none."], "caution": "Some of these results are doubtful; see the notes after them.", "values": {"refractive_index_at_long_wavelengths": 2.66, "electronic_permittivity": 7.09, "refractive_index_at_589_nm": 2.97, "refractive_index_at_589_nm_by_polarisation": {"perpendicular to the ab plane": 2.68, "at 30° from b": 2.97, "at 30° from a": 3.26}, "birefringence_at_long_wavelengths": 0.359, "birefringence_at_589_nm": 0.578, "abbe_number": null, "onset_of_direct_absorption_at_1_per_μm_eV": 1.61, "onset_above_band_gap_eV": 0.19, "onset_of_direct_absorption_at_10_per_μm_eV": 1.86, "direct_absorption_at_589_nm_per_μm": 10, "efficiency_of_an_ideal_solar_cell_0.5_μm_thick_by_direct_absorption_percent": 26.0}, "structure": {"cell": {"a": 7.393, "b": 12.86, "c": 9.371, "beta": 104.96}, "sites": [["Cs", "4g", 0, 0.1638, 0], ["Sc", "4h", 0, 0.3324, 0.5], ["Np", "2c", 0, 0, 0.5], ["Te", "4i", 0.2857, 0, 0.3153], ["Te", "8j", 0.2334, 0.1703, 0.6849]], "relaxed_in": "r²SCAN+rVV10", "starting_structure": "a calculated one from the Alexandria database"}, "ground_state": {"method": "r²SCAN+rVV10", "program": "dft", "energy_above_hull_meV_per_atom": 20, "magnetic_order": "antiferromagnetic"}, "notes_on_the_results": {"notes": ["Every transition is moved up by 0.49 eV, which makes the least direct gap 1.58 eV, as in HSE06. The band gap in HSE06 is 1.41 eV, and without phonons nothing is absorbed between the two.", "The transition across r²SCAN+rVV10's least direct gap is forbidden or nearly so: its Kane energy 2|p|²/m is under 0.01 eV. The first transition at that point whose mean Kane energy is 1 eV or more lies 1.15 eV higher.", "Some polarisation reaches 1 per μm at 1.59 eV, and at 1.89 eV all of them do, a spread of 0.30 eV. The first polarisation lies at 15° from a and the last perpendicular to the ab plane, 89° apart.", "Up to 9 eV, the mean ε₂, smoothed by 0.1 eV, has peaks of 8.8 at 2.9 eV, 7.3 at 4.5 eV and 6.4 at 6.7 eV.", "Light of 589 nm lies above the direct gap, so the index there is the real part of a complex one, which we haven't tested and which can change fast with the wavelength. The mean index rises by 0.4229 from 656 to 486 nm, for an Abbe number of 4.7, which doesn't count, since the crystal absorbs at or near those wavelengths.", "Sunlight (AM1.5G) offers 32.4 mA/cm² above the band gap of 1.41 eV, of which a film 500 nm thick on a mirror, with no reflection at its front, absorbs 25.5 by direct transitions. With only the radiative loss of a perfect absorber with that gap, a film's efficiency would be 26.0%.", "The remaining notes are on the crystal's structure and ground state.", "The ground state's band edges weren't searched for again with spin–orbit coupling, so its gap with that may be too wide."]}, "run_times": {"this_property": ["HSE06 single point with band energies, 2 runs (22 atoms, 8 k-points, bands at 5 k-points, spin-polarised): 39 to 60 min each on 32 vCPUs (Intel Xeon).", "PBEsol+U single point, 2 runs (22 atoms, 4 k-points, spin-polarised): 22 s to 9.2 min each on 4 vCPUs (Intel Xeon).", "PBEsol+U search for the lowest filling of the orbitals (22 atoms, 4 k-points, spin-polarised, light settings): 12 min on 4 vCPUs (Intel Xeon).", "r²SCAN+rVV10 single point with independent-particle optics, 2 runs (22 atoms, 60 k-points, spin-polarised): 29 min (1 k-point for the optics, 83 empty bands) and 82 min (188 empty bands, k·p interpolation between the k-points) on 32 vCPUs (Intel Xeon).", "Together these used 113 vCPU-hours."]}}